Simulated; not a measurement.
{"formula": "CdBiSb", "space_group": "C2/m", "property": "plasma frequency and Fermi velocity", "method": {"name": "r²SCAN+rVV10", "program": "The DFT code and BoltzTraP2 26.3.1", "known_error": "In our tests on 28 metals, its plasma frequencies missed the measured ones by 13% in the median and were mostly too high, most of all in the magnets Fe and FeSn, at 1.7 and 2.6 times the measured."}, "notes": ["BoltzTraP2 interpolated the bands from 7702 irreducible k-points. The sums over the Fermi surface are at 300 K, without spin–orbit coupling. The plasma frequency is Drude's, unscreened. All electrons are taken to have one mean free path λ, which isn't calculated. Correlations that make electrons heavier are left out."], "values": {"plasma_frequency_eV": 6.68, "rms_fermi_velocity_1e5_m_per_s": 10.8, "resistivity_times_mean_free_path_1e-16_ohm_m2": 12.9, "lowest_plasma_frequency_eV": 6.28, "highest_plasma_frequency_eV": 6.97, "resistivity_times_mean_free_path_along_best_axis_1e-16_ohm_m2": 11.5, "resistivity_times_mean_free_path_along_worst_axis_1e-16_ohm_m2": 14.4}, "structure": {"cell": {"a": 13.066, "b": 4.247, "c": 6.327, "beta": 101.5}, "sites": [["Cd", "4i", 0.0082, 0, 0.2561], ["Bi", "4i", 0.3386, 0, 0.2971], ["Sb", "4i", 0.3403, 0, 0.7988]], "relaxed_in": "r²SCAN+rVV10", "starting_structure": "a calculated one from the Alexandria database"}, "ground_state": {"method": "r²SCAN+rVV10", "program": "dft", "energy_above_hull_meV_per_atom": 124, "magnetic_order": "none"}, "notes_on_the_results": {"notes": ["The plasma frequency is 6.97 eV along b, 6.77 at 14° from c and 6.28 at 14° from the normal to the bc plane, with a root mean square of 6.68. On their own k-mesh, these sums have 0.42 states per eV and atom at the Fermi level.", "The resistivity times λ is 11.5 × 10⁻¹⁶ Ω m² along b, 13.0 at 17° from c and 14.4 at 17° from the normal to the bc plane, with a harmonic mean of 12.9."]}, "run_times": {"this_property": ["r²SCAN+rVV10 single point with band energies, 11 runs (6 atoms, 270 k-points): from 14 s (bands at 348 k-points) to 54 s (bands at 2,646 k-points) on 16 vCPUs (Intel Xeon), summing to 5.6 min.", "BoltzTraP2, band interpolation and Boltzmann transport, 4 runs (6 atoms, 7 bands): from 13 s (348 irreducible k-points) to 38 s (2,646 irreducible k-points) on 4 vCPUs (Intel Xeon), summing to 80 s.", "BoltzTraP2, band interpolation and Boltzmann transport (6 atoms, 7 bands, 7,702 irreducible k-points): 2.3 min on 32 vCPUs (AMD EPYC).", "Together these used 2.8 vCPU-hours."]}}